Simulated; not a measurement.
{"series": "Rh(CH2CHCHCH2)(Cp)* → Rh(CH2CHCCH2)(Cp)* + H* (Cp is cyclopentadienyl, C5H5), on the clean faces of conductors", "what_changes": "the face", "about": "These values are gathered from the members' own records, and the series may have further members that aren't given here. A pair of members is compared in the methods that have both. The methods disagree on it if two put it in opposite orders, each by more than any stated margin, and it's otherwise too close to tell if one is within that margin. Signs are counted likewise. A percentage is null where the mean size is within the margin. Agreement between methods doesn't show that they're right.", "quantities": [{"quantity": "the reaction's energy, in eV", "methods_and_checks": ["Plane-wave PAW DFT. rev-vdW-DF2 made the structures and vibrations, from starts that learned potentials proposed, and r²SCAN+rVV10, optB88-vdW and RPBE are single points on those structures. optB88-vdW is close kin to rev-vdW-DF2, so their agreement shows little, and RPBE has no dispersion, so it binds large fragments too weakly. A star marks what is adsorbed. Each fragment is alone in its cell on a clean face, where a film that grows is crowded and rough. Energies are electronic, with no zero-point energy unless they say so. Against 9 binding energies of H, O and small molecules on Ru, Rh and Ir, derived from measurements, the mean absolute error was 0.33 eV (29% of the mean size) in rev-vdW-DF2, 0.49 (43%) in r²SCAN+rVV10, 0.33 (29%) in optB88-vdW and 0.29 (25%) in RPBE. In rev-vdW-DF2, all of them were too strong. RPBE's error is mostly that of NH₃ and two alkanes, which it binds too weakly or not at all. In rev-vdW-DF2, 7 differences between them of over 0.2 eV (0.61 on average) were 25% off, and 100% had the right sign. So rev-vdW-DF2 missed our pass mark (0.2 eV and 25%, with differences under 50% off and 85% right in sign). Trends between faces are barely tested. No measured case had a halogen, a precursor or a large ligand, or was on Mo or a compound. In all 26 whole reactions that were checked against tabulated enthalpies (of metal halides, carbonyls and RuO₄), all four methods put the way from the gaseous precursor to the film too far uphill, by a mean 1.6 to 1.9 eV a molecule (47% to 57% of the mean size). Their spread doesn't show this error, and how it's shared among the steps is unknown."], "members": [{"member": "Rh(111)", "note": "Rh(CH2CHCHCH2)(Cp)* has a ring that lies on the slab, and holds its Rh by only one carbon, so it's well on the way to splitting.", "rev-vdW-DF2": -0.63, "r²SCAN+rVV10": -0.63, "optB88-vdW": -0.59, "RPBE": -0.62}, {"member": "Rh(211)", "rev-vdW-DF2": -0.77, "r²SCAN+rVV10": -0.84, "optB88-vdW": -0.63, "RPBE": -0.7}], "agreement": {"margin": 0.05, "all methods but RPBE": {"on_each_member's_sign": {"agree": 2, "disagree": 0}, "on_each_pair's_order": {"agree": 0, "disagree": 0, "too_close_to_tell": 1}}, "all methods": {"on_each_member's_sign": {"agree": 2, "disagree": 0}, "on_each_pair's_order": {"agree": 0, "disagree": 0, "too_close_to_tell": 1}}, "r²SCAN+rVV10 against rev-vdW-DF2": {"on_each_member's_sign": {"agree": 2, "disagree": 0}, "on_each_pair's_order": {"agree": 1, "disagree": 0}, "mean_difference": -0.035, "mean_absolute_difference_as_percent_of_the_mean_size": 5.0, "mean_absolute_difference_in_changes_between_members_as_percent_of_their_mean_size": 50.0}, "optB88-vdW against rev-vdW-DF2": {"on_each_member's_sign": {"agree": 2, "disagree": 0}, "on_each_pair's_order": {"agree": 0, "disagree": 0, "too_close_to_tell": 1}, "mean_difference": 0.09, "mean_absolute_difference_as_percent_of_the_mean_size": 12.9, "mean_absolute_difference_in_changes_between_members_as_percent_of_their_mean_size": 71.4}, "RPBE against rev-vdW-DF2": {"on_each_member's_sign": {"agree": 2, "disagree": 0}, "on_each_pair's_order": {"agree": 1, "disagree": 0}, "mean_difference": 0.04, "mean_absolute_difference_as_percent_of_the_mean_size": 5.7, "mean_absolute_difference_in_changes_between_members_as_percent_of_their_mean_size": 42.9}}}, {"quantity": "the barrier, as the rise from the reactants to the highest of them, the top and the products, in eV", "methods_and_checks": ["Plane-wave PAW DFT. rev-vdW-DF2 made the structures and vibrations, from starts that learned potentials proposed, and r²SCAN+rVV10, optB88-vdW and RPBE are single points on those structures. optB88-vdW is close kin to rev-vdW-DF2, so their agreement shows little, and RPBE has no dispersion, so it binds large fragments too weakly. A star marks what is adsorbed. Each fragment is alone in its cell on a clean face, where a film that grows is crowded and rough. Energies are electronic, with no zero-point energy unless they say so. Against 15 barriers of small molecules on Ru, Rh, Ir and NiAl, derived from measurements (three are those of functionals that match molecular beams, one of them RPBE), the mean absolute error was 0.41 eV (46% of the mean size) in rev-vdW-DF2, 0.50 (55%) in r²SCAN+rVV10, 0.35 (39%) in optB88-vdW and 0.16 (18%) in RPBE. On average rev-vdW-DF2 put the 7 from the gas 0.56 eV (77%) too low, the 5 splittings on the surface 0.29 eV (31%) too low and the 3 recombinations 0.28 eV (22%) too high. In rev-vdW-DF2, 29 differences between them of over 0.2 eV (0.87 on average) were 58% off, and 86% had the right sign. So rev-vdW-DF2 missed our pass mark (0.2 eV and 25%, with differences under 50% off and 85% right in sign). RPBE met it. Trends between faces are barely tested. No measured case had a halogen, a precursor or a large ligand, or was on Mo or a silicide. In all 26 whole reactions that were checked against tabulated enthalpies (of metal halides, carbonyls and RuO₄), all four methods put the way from the gaseous precursor to the film too far uphill, by a mean 1.6 to 1.9 eV a molecule (47% to 57% of the mean size). Their spread doesn't show this error, and how it's shared among the steps is unknown."], "members": [{"member": "Rh(111)", "note": "Rh(CH2CHCHCH2)(Cp)* has a ring that lies on the slab, and holds its Rh by only one carbon, so it's well on the way to splitting.", "rev-vdW-DF2": 0.65, "r²SCAN+rVV10": 0.6, "optB88-vdW": 0.76, "RPBE": 0.89}, {"member": "Rh(211)", "r²SCAN+rVV10": 1.0, "optB88-vdW": 1.13, "RPBE": 1.17}]}]}